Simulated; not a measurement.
{"formula": "BaMoN3", "space_group": "C2/m", "property": "dielectric response", "method": {"name": "r²SCAN perturbation theory, at 0 K", "program": "dft"}, "notes": ["In our tests on crystals that have gaps under 1.5 eV and no Pb or Bi, the electronic permittivity was up to 40% off.", "The indices and the reflectance, at normal incidence, hold well below the gap and above the vibrations, and the polarisability is by Clausius and Mossotti's relation. A single permittivity is a mean over directions, and the single index and the reflectance follow from the mean electronic permittivity. The principal indices are listed lowest first, and the birefringence is their spread.", "Tensors have x along a and y in the plane of a and b, and a Born tensor is that of the atom at its site's listed position, with a row for each direction of the field. An element's sites are numbered in the structure's order.", "The listed frequencies are harmonic, at Γ and transverse, with each degenerate set given once. Stability away from Γ wasn't calculated."], "caution": "Some of these results are doubtful; see the notes after them.", "values": {"static_permittivity": 34.5, "electronic_permittivity": 10.1, "ionic_permittivity": 24.3, "refractive_index": 3.18, "principal_refractive_indices": [2.561, 2.956, 3.883], "birefringence": 1.322, "reflectance_below_the_gap": 0.272, "electronic_polarisability_Å3_per_formula_unit": 15.1, "static_permittivity_tensor": [[62.1, 0, -1.9], [0, 23.5, 0], [-1.9, 0, 17.8]], "electronic_permittivity_tensor": [[14.9, 0, -1.08], [0, 8.74, 0], [-1.08, 0, 6.7]], "born_charges_e": [{"site": "Ba", "mean": 2.95, "tensor": [[2.23, 0, -0.29], [0, 2.71, 0], [-0.05, 0, 3.9]]}, {"site": "Mo", "mean": 6.81, "tensor": [[10.05, 0, 1.36], [0, 6.71, 0], [-0.57, 0, 3.66]]}, {"site": "N1", "mean": -4.28, "tensor": [[-5.9, 0, -2.73], [0, -5.75, 0], [-0.28, 0, -1.17]]}, {"site": "N2", "mean": -2.84, "tensor": [[-1.46, 0, 0.92], [0, -1.85, 0], [0.6, 0, -5.21]]}, {"site": "N3", "mean": -2.64, "tensor": [[-4.91, 0, 0.74], [0, -1.82, 0], [0.29, 0, -1.18]]}], "infrared_active_frequencies_cm-1": [42, 108, 122, 199, 296, 326, 331, 432, 461, 475, 674, 851], "permittivity_that_each_adds": [9.92, 0.22, 2.96, 0.07, 2.56, 0.28, 0.44, 1.76, 3.75, 1.7, 0.13, 0.54], "other_optical_frequencies_cm-1": [73, 76, 97, 128, 209, 225, 298, 342, 345, 396, 483, 639, 655, 908, 1231], "highest_polar_longitudinal_frequency_cm-1": 950}, "structure": {"cell": {"a": 13.652, "b": 3.895, "c": 6.54, "beta": 105.31}, "sites": [["Ba", "4i", 0.1051, 0, 0.3149], ["Mo", "4i", 0.3388, 0, 0.1214], ["N", "4i", 0.1886, 0, 0.9846], ["N", "4i", 0.3534, 0, 0.3976], ["N", "4i", 0.4705, 0, 0.0646]], "relaxed_in": "r²SCAN", "starting_structure": "a calculated one from the Alexandria database"}, "ground_state": {"method": "r²SCAN", "program": "dft", "energy_above_hull_meV_per_atom": 68, "magnetic_order": "none"}, "notes_on_the_results": {"notes": ["The least direct gap is only 0.72 eV in r²SCAN, whose gaps are usually too narrow, so the electronic permittivity and the figures that grow with it may be too large. In our tests r²SCAN's ε∞ was 7% above measurement in GaAs, but 29% in Cu₂O, whose band edge has d states.", "Of the 24.3 that the ions add to the mean permittivity, 9.92 comes from the vibration at 42 cm⁻¹ (kinetic energy 42% N, 37% Ba and 20% Mo), 3.75 from that at 461 cm⁻¹ (80% N and 20% Mo) and 2.96 from that at 122 cm⁻¹ (44% Ba, 30% Mo and 26% N). The polar vibrations' mean frequency, weighted by what each adds and taken over inverse squares, is 64 cm⁻¹.", "The lowest optical vibration's kinetic energy is 42% N, 37% Ba and 20% Mo, and the highest one's 100% N.", "The structure's symmetry forbids piezoelectricity.", "The remaining notes are on the crystal's structure and ground state.", "At its size, the gap in r²SCAN is typically 20 to 40% too narrow, by our tests, and can be under half the real one."], "on_the_method": {"known_error": "In our tests against measurements, in r²SCAN, electronic permittivities over 5, in transition metals' compounds, were typically 16% too high (12 crystals), and static ones from 20 to 40 were 16% off (20, mostly measured at room temperature)."}}, "run_times": {"this_property": ["r²SCAN DFPT Γ-point phonons, permittivity and Born charges with their ground state (10 atoms, 240 k-points, further k-points of its own for the field's response): 91 s on 16 vCPUs (Intel Xeon).", "r²SCAN DFPT Γ-point phonons with their ground state (10 atoms, 972 k-points): 2.4 min on 16 vCPUs (Intel Xeon).", "Together these used 62 vCPU-minutes."]}}